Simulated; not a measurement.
{"formula": "FrPaS3", "space_group": "Pm-3m", "property": "electric field gradients and quadrupole couplings", "method": {"name": "r²SCAN+rVV10", "program": "dft", "known_error": "In our tests on 74 crystals, 83 quadrupole couplings of various elements lay typically 10% from the measured ones, and within 25% four times in five, though small ones can be far off."}, "notes": ["The gradients are for atoms at rest. Vzz is the tensor's principal value of largest size. A coupling is the size of eQVzz/h, for the isotope's tabulated quadrupole moment Q (Stone, IAEA, INDC(NDS)-0833, 2021).", "Spin–orbit coupling is left out, which can move the gradients at and beside Pa. In our tests it moved some heavy elements' by next to nothing, and Bi's in Bi₂Se₃ by over half.", "The remaining notes are on the crystal's structure and ground state.", "Nearly all the compounds of Fr from which the hull is built are copies of like elements' compounds, so a missing competing phase is likelier than usual.", "Few compounds of Pa have been made, so a missing competing phase is likelier than usual.", "The gap in r²SCAN+rVV10 is typically 20 to 30% too narrow, by our tests.", "With spin–orbit coupling a gap in r²SCAN+rVV10 is usually too narrow, so it needn't be nearer the real one than the gap without."], "structure": {"cell": {"a": 5.285}, "sites": [["Fr", "1a", 0, 0, 0], ["Pa", "1b", 0.5, 0.5, 0.5], ["S", "3c", 0, 0.5, 0.5]], "relaxed_in": "r²SCAN+rVV10", "starting_structure": "a guess, made by putting other elements into another crystal's structure, with its cell estimated from like compounds, by learned potentials and a fit to DFT's volumes"}, "values": {"sites": {"Fr": {"Vzz_1e21_V_per_m2": 0.0}, "Pa": {"Vzz_1e21_V_per_m2": 0.0}, "S": {"Vzz_1e21_V_per_m2": 0.024, "asymmetry": 0.0, "Vzz_axis": "along ⟨100⟩ (towards a neighbouring Pa)", "isotope": "33S", "quadrupole_coupling_size_MHz": 0.041, "highest_NQR_line_MHz": 0.02}}}, "ground_state": {"method": "r²SCAN+rVV10", "program": "dft", "energy_above_hull_meV_per_atom": 0, "magnetic_order": "none"}, "notes_on_the_results": {"notes": ["Among the atoms of S, Vzz lies along 3 different directions.", "By Löwdin's projections, S's p orbital along the axis of Vzz holds 1.45 electrons, and the two across it 1.57 each on average. These counts move charge from anions to cations, so they compare only between sites with like neighbours, and to about 0.03 electron. In our tests an imbalance of under 0.2 electron followed the gradient poorly."]}, "run_times": {"this_property": ["r²SCAN+rVV10 single point with electric field gradients (5 atoms, 256 k-points): 18 s on 4 vCPUs (Intel Xeon).", "r²SCAN+rVV10 single point (5 atoms, 256 k-points): 15 s on 4 vCPUs (Intel Xeon).", "Together these used 2.2 vCPU-minutes."]}}